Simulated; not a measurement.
{"formula": "K2Sc2NpS6", "space_group": "C2/m", "property": "a calculation that gave no result", "of": {"calculation": "the phonons' Boltzmann equation", "settings": {"functional": "r2SCAN", "temperature": 300, "grain": 100}}, "method": {"name": "the phonons' Boltzmann equation, for the crystal as relaxed in r²SCAN+rVV10", "program": "dft"}, "notes": ["The remaining notes are on the crystal's structure and ground state.", "A partly filled 5f shell has several states in r²SCAN, and a calculation can end in one that is up to 0.1 eV per atom above the lowest, with another gap and another ranking of the magnetic orders.", "The ground state's moments on neptunium are the spins alone, without the orbital moments that spin–orbit coupling brings. The real moments on neptunium, and their order, may be quite different, or they may vanish.", "r²SCAN puts the filled 5f levels of neptunium too high and the empty ones too low, so the real gap may be much wider than r²SCAN's.", "With spin–orbit coupling a gap in r²SCAN+rVV10 is usually too narrow, so it needn't be nearer the real one than the gap without.", "r²SCAN+rVV10 can choose the wrong magnetic order, or give one to a crystal that really has none."], "structure": {"cell": {"a": 6.621, "b": 11.535, "c": 7.713, "beta": 106.64}, "sites": [["K", "4g", 0, 0.1661, 0], ["Sc", "4h", 0, 0.3333, 0.5], ["Np", "2c", 0, 0, 0.5], ["S", "4i", 0.2787, 0, 0.3065], ["S", "8j", 0.2346, 0.1716, 0.6928]], "relaxed_in": "r²SCAN+rVV10", "starting_structure": "a calculated one from the Alexandria database"}, "ground_state": {"method": "r²SCAN+rVV10", "program": "dft", "energy_above_hull_meV_per_atom": 3, "magnetic_order": "antiferromagnetic"}, "notes_on_the_results": {"notes": ["The conductivity isn't settled, since in 1 of the first 2 pairs of displaced supercells the electrons settled with other magnetic moments than the crystal's at rest."]}, "run_times": {"this_calculation": ["Drawing of randomly displaced supercells: 2 s on 4 vCPUs (Intel Xeon).", "r²SCAN+rVV10 single point, 2 runs (110 atoms, 4 k-points, spin-polarised): 45 min to 3.0 h each on 32 vCPUs (Intel Xeon).", "r²SCAN+rVV10 single point, 2 runs (66 atoms, 2×2×2 k-mesh, spin-polarised): 5.2 to 18 min each on 16 vCPUs.", "r²SCAN+rVV10 single point, with its SCF unconverged (110 atoms, 4 k-points, spin-polarised): 32 min on 16 vCPUs (AMD EPYC).", "Together these used 134 vCPU-hours."]}}